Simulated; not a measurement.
{"material": "amorphous SiO₂/largely crystalline HfO₂ with an oxide layer of 75% Ta and 25% Al", "family": "dipole layers between amorphous silica and largely crystalline hafnia", "design": {"dopant": "Al", "codopant": "Ta", "share": 75}, "added_cations_1e14_per_cm2": {"Al": 1.81, "Ta": 5.44}, "method": "Learned potentials made this structure. NEP89 quenched the two films, and PET-MAD relaxed them, and then, with every mass set to 25 u, melted the middle of the stack at 5000 K, held it at 3200 K for 4.5 ps, cooled it to 1400 K in 9 ps and then to 100 K, and relaxed it. r²SCAN at 500 eV (PAW, Γ point, dipole correction) then relaxed it for up to 12 steps, towards 0.12 eV/Å. Atoms tagged 0 stayed where the potentials put them, and those tagged 2 moved as one body. The undoped stacks' and crystalline oxides' values were calculated beforehand in the DFT code, with the same PAW files. A threshold shift is the vacuum step of a blank, which is the same stack with a layer of HfO₂, less this stack's.", "check_against_measurements": "This method missed its check: for six elements, differences between mean shifts were 0.32 V off, where 0.25 was allowed and predicting no change gives 0.44. That supports a large change's direction, and not its size. The other quantities are unchecked. Measured with Al alone, in other stacks: +40 mV for each 10¹⁴/cm² (Suarez-Segovia et al., IEEE Electron Device Letters), and +0.12 V for 0.56 nm of its oxide (Zheng et al., IEEE Transactions on Electron Devices, 2022).", "limits": "There is no silicon channel, gate metal or fixed charge, and the layer was put at the interface by hand. The potentials have no explicit long-range electrostatics. PET-MAD's energies favour large dipoles more than r²SCAN's do, so it probably exaggerates differences between layers. The slab's free faces can set its gap. The melt's height is fixed by an assumed volume for each oxide, which the added thickness mostly repeats.", "note": "This is one small glass. Its step scatters from glass to glass by 0.6 to 1.2 V, depending on the layer, so only the mean of many is a prediction. A state's shares are as the DFT code divides it among the atoms, and another division would give other shares.", "zero_of_the_shifts": "The blank only adds HfO₂ to HfO₂, which should shift nothing, yet its vacuum step lies 0.26 ± 0.05 V from that of the stack with no layer, for an unknown cause. So the zero of these shifts is unsure by about that much, and those from the blank were mostly more negative than the measured ones.", "threshold_shift_of_all_cells_V": {"mean": 0.017, "standard_error": 0.079, "cells": 126, "mean_from_the_stack_with_no_layer": 0.278}, "r2SCAN": {"vacuum_step_hafnia_less_silica_eV": -0.897, "slab_gap_eV": 3.85, "highest_filled_state_shares": {"O": 0.95, "Si": 0.0, "Hf": 0.04, "Ta": 0.0, "Al": 0.0}, "lowest_empty_state_shares": {"O": 0.37, "Si": 0.01, "Hf": 0.04, "Ta": 0.57, "Al": 0.0}, "threshold_shift_V": -0.521, "largest_force_left_eV_per_angstrom": 0.548, "dopants": {"Al": {"effective_coordination_number": 4.32, "oxygen_bond_angstrom": 1.813, "share_of_its_oxygens_on_Si": 0.38, "share_of_its_oxygens_on_Hf": 0.5}, "Ta": {"effective_coordination_number": 5.51, "oxygen_bond_angstrom": 1.961, "share_of_its_oxygens_on_Si": 0.31, "share_of_its_oxygens_on_Hf": 0.55}}, "Si_O_Si_bridges": 41, "oxygens_on_one_Si": 14, "O_O_bonds": 0}, "structure_from_the_learned_potentials": {"cell_angstrom": [10.5, 10.5, 29.0], "elements": "O O O O O O Si O O O O O Si Si O O Si O O Si O O Si Si O O O Si O Si Si O O O O O Si O O O Si O O Si Si Si O Si Si Si Si Si O O Si Si O O O O O Si O O Si O O O O O O O Hf O Hf Hf O Hf Hf Hf O Hf O O O O O O O Hf Hf O Hf Hf O O O O Hf O O O Hf O O O O Hf O O O O O Hf O O O Hf Hf Hf O Hf O O O Hf Hf O O O O O O O O O O Hf Hf O O O Hf O O Ta O Ta O O O Ta O O O O O O Al O Ta O O Ta Al O O Ta O O", "tags": "11011101000011110100001111110101011001101010001011111001111110011000000121112121222212212121211121221121211211122111211112222122112212222121112211111111111111111111111111", "positions_angstrom": [[8.116, 6.076, 13.33], [3.57, 2.765, 12.074], [5.738, 10.232, 6.13], [7.177, 10.493, 11.114], [5.083, 6.286, 16.86], [4.608, 1.1, 10.368], [6.43, 6.566, 7.358], [2.136, 6.069, 11.056], [1.25, 0.537, 7.243], [0.655, 1.933, 5.123], [3.642, 8.702, 6.568], [6.142, 5.999, 8.88], [5.275, 5.382, 15.57], [5.229, 6.93, 9.843], [10.064, 1.347, 8.909], [9.115, 3.718, 15.044], [0.728, 7.141, 7.759], [2.257, 1.866, 9.266], [9.621, 7.134, 5.213], [8.644, 1.46, 8.098], [10.139, 5.967, 7.517], [3.02, 0.403, 5.45], [4.872, 7.953, 13.734], [10.132, 1.398, 12.508], [1.15, 8.382, 11.728], [8.798, 1.929, 11.806], [6.044, 8.666, 12.877], [3.408, 6.168, 12.036], [0.461, 9.756, 5.018], [6.97, 8.933, 11.561], [0.999, 1.764, 8.28], [4.718, 6.024, 11.083], [2.16, 6.698, 7.107], [0.779, 7.389, 9.334], [6.325, 2.516, 11.511], [4.944, 6.432, 6.644], [1.363, 0.512, 5.627], [7.735, 2.085, 9.332], [9.829, 0.772, 13.999], [7.773, 0.113, 7.872], [3.365, 0.671, 9.461], [8.379, 9.39, 5.701], [6.743, 4.689, 15.543], [7.14, 9.61, 6.758], [4.124, 10.233, 6.508], [3.674, 7.267, 7.279], [3.117, 5.044, 13.14], [10.28, 2.947, 6.108], [0.878, 7.051, 10.888], [8.966, 0.161, 15.241], [1.664, 9.892, 11.716], [7.519, 1.598, 10.877], [10.072, 6.399, 11.576], [0.056, 8.493, 7.164], [9.87, 8.713, 5.711], [4.854, 1.887, 11.752], [0.329, 0.295, 11.567], [2.304, 10.242, 13.168], [5.25, 6.5, 14.366], [10.161, 7.503, 14.045], [1.699, 8.698, 15.74], [9.252, 5.818, 6.16], [8.962, 2.128, 6.646], [5.081, 0.9, 13.06], [9.188, 7.112, 12.752], [9.746, 4.379, 5.517], [3.961, 7.389, 8.874], [6.796, 8.162, 7.422], [7.65, 5.815, 6.566], [4.055, 0.388, 8.001], [0.745, 3.134, 7.423], [2.594, 10.047, 10.365], [5.214, 6.864, 22.452], [8.666, 4.503, 20.069], [5.277, 0.679, 18.592], [8.591, 5.901, 18.503], [5.213, 2.98, 23.926], [7.008, 8.642, 19.848], [3.463, 4.276, 23.556], [1.58, 0.652, 18.655], [1.714, 2.981, 23.928], [6.964, 9.527, 23.553], [10.464, 0.497, 22.167], [6.963, 3.026, 21.971], [8.787, 1.252, 16.441], [5.216, 8.232, 23.923], [5.213, 0.172, 23.978], [1.633, 3.525, 17.094], [3.461, 3.025, 21.971], [1.9, 5.981, 18.587], [3.463, 9.526, 23.553], [8.78, 7.136, 20.242], [6.961, 4.276, 23.555], [10.438, 3.472, 19.894], [5.238, 7.188, 20.321], [0.056, 5.046, 18.426], [3.463, 0.498, 22.164], [5.262, 1.906, 20.254], [8.711, 6.862, 22.453], [10.467, 8.277, 21.967], [1.642, 9.661, 20.104], [8.572, 1.936, 20.283], [10.464, 9.524, 23.554], [1.92, 1.9, 20.269], [3.464, 5.749, 22.166], [6.939, 2.166, 18.095], [5.271, 9.725, 20.092], [1.713, 6.862, 22.451], [9.194, 6.083, 16.096], [6.154, 8.165, 10.371], [6.952, 7.266, 18.408], [8.714, 8.231, 23.924], [8.713, 0.173, 23.982], [6.952, 3.345, 19.831], [3.47, 10.225, 18.465], [9.57, 9.331, 15.907], [10.464, 3.024, 21.973], [8.739, 0.744, 18.605], [10.392, 8.556, 19.791], [3.497, 3.384, 19.925], [6.984, 10.104, 18.273], [5.214, 1.613, 22.453], [3.464, 8.276, 21.969], [1.713, 5.422, 23.978], [5.213, 5.422, 23.98], [2.751, 10.233, 15.096], [1.713, 1.612, 22.455], [8.715, 2.982, 23.928], [10.422, 10.074, 18.338], [3.843, 2.292, 18.161], [8.71, 5.422, 23.982], [6.962, 5.748, 22.166], [1.555, 7.136, 20.23], [6.967, 8.277, 21.968], [1.713, 8.231, 23.922], [6.966, 0.5, 22.165], [1.714, 0.172, 23.981], [3.457, 8.728, 19.9], [10.462, 4.276, 23.557], [8.712, 9.733, 20.098], [6.769, 4.859, 18.401], [4.202, 4.112, 15.672], [8.715, 1.614, 22.456], [10.461, 5.749, 22.168], [3.599, 4.879, 18.441], [0.084, 7.723, 15.927], [10.475, 2.022, 18.572], [5.851, 0.595, 14.724], [6.656, 2.148, 15.158], [8.889, 3.858, 17.398], [1.99, 0.958, 16.602], [5.228, 6.015, 18.749], [4.529, 9.176, 14.79], [1.219, 6.111, 16.478], [2.873, 2.028, 14.556], [10.18, 7.539, 17.994], [3.481, 7.362, 18.485], [8.428, 8.353, 11.992], [8.213, 5.218, 14.79], [3.597, 7.61, 12.784], [2.204, 3.377, 13.37], [4.561, 0.817, 16.149], [1.762, 4.454, 20.081], [0.016, 4.452, 16.341], [7.837, 2.875, 16.327], [7.489, 10.16, 14.72], [5.22, 4.506, 20.214], [3.137, 2.68, 16.424], [1.118, 4.123, 14.726], [0.7, 2.636, 12.534]]}, "structure_after_r2SCAN": {"cell_angstrom": [10.5, 10.5, 29.0], "elements": "O O O O O O Si O O O O O Si Si O O Si O O Si O O Si Si O O O Si O Si Si O O O O O Si O O O Si O O Si Si Si O Si Si Si Si Si O O Si Si O O O O O Si O O Si O O O O O O O Hf O Hf Hf O Hf Hf Hf O Hf O O O O O O O Hf Hf O Hf Hf O O O O Hf O O O Hf O O O O Hf O O O O O Hf O O O Hf Hf Hf O Hf O O O Hf Hf O O O O O O O O O O Hf Hf O O O Hf O O Ta O Ta O O O Ta O O O O O O Al O Ta O O Ta Al O O Ta O O", "tags": "11011101000011110100001111110101011001101010001011111001111110011000000121112121222212212121211121221121211211122111211112222122112212222121112211111111111111111111111111", "positions_angstrom": [[8.03, 6.553, 13.293], [3.664, 3.061, 11.886], [5.738, 10.232, 6.13], [7.167, 10.724, 10.992], [5.141, 6.773, 16.686], [4.696, 1.389, 10.219], [6.43, 6.566, 7.358], [2.183, 6.308, 11.074], [1.25, 0.537, 7.243], [0.655, 1.933, 5.123], [3.642, 8.702, 6.568], [6.142, 5.999, 8.88], [5.336, 5.738, 15.496], [5.273, 7.014, 9.82], [10.064, 1.324, 8.905], [9.445, 4.456, 14.756], [0.728, 7.141, 7.759], [2.259, 1.906, 9.247], [9.621, 7.134, 5.213], [8.644, 1.46, 8.098], [10.139, 5.967, 7.517], [3.02, 0.403, 5.45], [4.931, 8.248, 13.647], [10.232, 1.736, 12.412], [1.132, 8.643, 11.659], [8.891, 2.152, 11.652], [6.092, 8.925, 12.751], [3.459, 6.428, 12.036], [0.461, 9.756, 5.018], [6.985, 9.156, 11.417], [0.999, 1.764, 8.28], [4.779, 6.189, 11.123], [2.16, 6.698, 7.107], [0.77, 7.453, 9.319], [6.42, 2.775, 11.422], [4.944, 6.432, 6.644], [1.363, 0.512, 5.627], [7.745, 2.229, 9.226], [9.896, 1.221, 13.926], [7.773, 0.113, 7.872], [3.434, 0.784, 9.448], [8.379, 9.39, 5.701], [6.836, 5.035, 15.518], [7.14, 9.61, 6.758], [4.124, 10.233, 6.508], [3.674, 7.267, 7.279], [3.166, 5.303, 13.159], [10.28, 2.947, 6.108], [0.901, 7.257, 10.893], [8.978, 0.652, 15.142], [1.746, 10.113, 11.741], [7.573, 1.809, 10.788], [10.111, 6.62, 11.624], [0.056, 8.493, 7.164], [9.87, 8.713, 5.711], [4.952, 2.135, 11.619], [0.496, 0.624, 11.54], [2.349, 10.479, 13.197], [5.33, 6.771, 14.221], [10.116, 7.94, 13.964], [1.732, 9.12, 15.721], [9.252, 5.818, 6.16], [8.962, 2.128, 6.646], [5.108, 1.147, 12.911], [9.184, 7.468, 12.674], [9.746, 4.379, 5.517], [3.961, 7.389, 8.874], [6.796, 8.162, 7.422], [7.65, 5.815, 6.566], [4.055, 0.388, 8.001], [0.745, 3.134, 7.423], [2.779, 10.196, 10.463], [5.178, 7.501, 22.281], [8.633, 5.073, 19.906], [5.198, 1.246, 18.372], [8.541, 6.497, 18.371], [5.177, 3.617, 23.754], [6.958, 9.262, 19.679], [3.428, 4.913, 23.384], [1.568, 1.254, 18.52], [1.678, 3.618, 23.757], [6.929, 10.164, 23.382], [10.428, 1.134, 21.996], [6.928, 3.663, 21.8], [8.726, 1.776, 16.295], [5.18, 8.869, 23.752], [5.178, 0.81, 23.806], [1.541, 4.044, 17.301], [3.426, 3.662, 21.799], [1.835, 6.558, 18.442], [3.428, 10.164, 23.382], [8.768, 7.75, 20.057], [6.926, 4.913, 23.384], [10.427, 4.067, 19.725], [5.187, 7.808, 20.153], [-0.032, 5.634, 18.295], [3.428, 1.135, 21.992], [5.204, 2.528, 20.055], [8.676, 7.5, 22.282], [10.431, 8.914, 21.796], [1.621, 10.302, 19.982], [8.476, 2.52, 20.11], [10.428, 10.161, 23.383], [1.867, 2.54, 20.114], [3.429, 6.386, 21.995], [6.814, 2.78, 17.884], [5.207, 10.329, 19.899], [1.677, 7.499, 22.28], [9.088, 6.669, 16.14], [6.184, 8.303, 10.261], [6.907, 7.871, 18.261], [8.678, 8.868, 23.753], [8.677, 0.81, 23.811], [6.901, 3.933, 19.672], [3.394, 10.746, 18.271], [9.587, 9.831, 15.819], [10.429, 3.661, 21.802], [8.73, 1.293, 18.476], [10.401, 9.169, 19.646], [3.454, 3.974, 19.725], [6.956, 10.711, 18.134], [5.179, 2.25, 22.281], [3.429, 8.913, 21.797], [1.678, 6.059, 23.807], [5.177, 6.059, 23.809], [2.874, 10.581, 15.098], [1.678, 2.25, 22.284], [8.679, 3.619, 23.757], [10.417, 10.646, 18.18], [3.685, 2.828, 17.984], [8.674, 6.059, 23.81], [6.926, 6.386, 21.994], [1.575, 7.77, 20.073], [6.931, 8.914, 21.796], [1.677, 8.868, 23.751], [6.93, 1.138, 21.994], [1.679, 0.809, 23.809], [3.41, 9.292, 19.719], [10.427, 4.913, 23.386], [8.695, 10.321, 19.947], [6.76, 5.446, 18.26], [4.268, 4.502, 15.628], [8.68, 2.251, 22.285], [10.426, 6.386, 21.996], [3.56, 5.469, 18.27], [0.081, 8.212, 15.841], [10.406, 2.548, 18.483], [5.889, 0.994, 14.616], [6.653, 2.591, 14.956], [8.874, 4.308, 17.187], [1.982, 1.48, 16.406], [5.18, 6.596, 18.599], [4.589, 9.458, 14.693], [1.176, 6.513, 16.231], [3.174, 2.323, 14.401], [10.385, 8.09, 17.868], [3.461, 7.913, 18.292], [8.484, 8.647, 11.779], [8.257, 5.774, 14.78], [3.63, 7.891, 12.725], [2.381, 3.58, 13.218], [4.747, 1.029, 16.14], [1.728, 5.099, 19.947], [0.03, 4.903, 16.265], [7.614, 3.355, 16.317], [7.541, 10.606, 14.562], [5.176, 5.129, 20.047], [2.897, 3.244, 16.222], [1.541, 4.099, 14.946], [0.761, 3.019, 12.473]]}, "run_times": ["melt and quench of 2 cells with the learned potential PET-MAD, 64 runs (170 atoms): 2,696 to 5,265 s each on 4 vCPUs (AMD EPYC, Intel Xeon).", "r²SCAN relaxation, 128 runs (170 atoms): 122 to 1,030 s each on 16 vCPUs (AMD EPYC, Intel Xeon).", "HSE06 single point, 4 runs (170 atoms): 577 to 1,175 s each on 16 vCPUs (Intel Xeon)."]}